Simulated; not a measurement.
{"formula": "Ti4GeSi3", "space_group": "P2_1/m", "property": "pair of antisites", "of": {"defect": "Ge and Si on each other's sites", "charge": 0}, "method": {"name": "r²SCAN supercell, relaxed in a fixed cell", "program": "dft", "known_error": "It wasn't checked against measurement; in seven tests a larger cell changed it by up to 0.34 eV, and may change it by more where the two atoms aren't neighbours or leave their sites."}, "notes": ["Two nearby atoms of unlike elements, from among Ge, Si and Ti, were exchanged in a supercell of 96 atoms that repeats every 10.0 Å, and all atoms were relaxed in the fixed cell.", "An element's sites are numbered in the order in which the structure lists them."], "structure": {"cell": {"a": 5.018, "b": 3.649, "c": 13.133, "beta": 90.07}, "sites": [["Ti", "2e", 0.1252, 0.25, 0.0842], ["Ti", "2e", 0.1288, 0.25, 0.5871], ["Ti", "2e", 0.3662, 0.25, 0.8399], ["Ti", "2e", 0.3715, 0.25, 0.3413], ["Ge", "2e", 0.847, 0.25, 0.7737], ["Si", "2e", 0.6423, 0.25, 0.0223], ["Si", "2e", 0.6446, 0.25, 0.5214], ["Si", "2e", 0.8465, 0.25, 0.2735]], "relaxed_in": "r²SCAN", "starting_structure": "an ordered model of a disordered alloy, made by putting other elements into a structure from the Materials Project or the Crystallography Open Database and relaxing it with the learned potential PET-OMat"}, "values": {"energy_to_exchange_two_nearby_atoms_eV": -0.03}, "ground_state": {"method": "r²SCAN", "program": "dft", "energy_above_hull_meV_per_atom": 14, "magnetic_order": "none"}, "notes_on_the_results": {"notes": ["The cheapest pair is Ge–Si3 (2.47 Å), whose exchange takes −0.03 eV. Since that is below zero, the crystal is lower with some atoms exchanged than in this order.", "The mean distance to the atoms that were nearest to each site goes from 2.59 to 2.56 Å with Si on Ge's site (6 Ti, 1 Ge and 1 Si, which end at 2.41 to 2.73 Å) and from 2.55 to 2.57 Å with Ge on Si3's site (5 Ti, 1 Si and 1 Ge, which end at 2.47 to 2.62 Å).", "A learned potential (PET-OMat) gave DFT its first guesses, and found no other low minimum by pushing the atoms around this pair, leaving aside any in which it goes back. Also relaxed: Ge–Si2 (3.46 Å), 0.07 eV higher; Ge–Si1 (3.42 Å), 0.09 eV higher. Further pairs were relaxed only with that potential, which puts Si3–Ti4 (2.55 Å), Si3–Ti2 (2.59 Å), Si3–Ti3 (2.59 Å) and 24 more higher, though it can misrank them."]}, "run_times": {"this_property": ["The learned potential PET-OMat, relaxations of a supercell with an antisite pair (96 atoms, 30 defect positions): 90 s on 16 vCPUs (AMD EPYC).", "r²SCAN relaxation in a fixed cell, 4 runs (96 atoms, 12 k-points, 4 steps): 83 s to 1.7 min each on 16 vCPUs (AMD EPYC), summing to 6.0 min.", "r²SCAN single point, 10 runs: from 19 s (16 atoms, 576 k-points) to 5.8 min (96 atoms, 96 k-points) on 16 vCPUs (AMD EPYC), summing to 28 min.", "r²SCAN single point (16 atoms, 72 k-points): 13 s on 4 vCPUs (AMD EPYC).", "Together these used 9.4 vCPU-hours.", "Its runs, timed or not, include those on the perfect crystal."]}}